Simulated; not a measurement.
{"formula": "MgCdS2", "space_group": "C2/m", "property": "Bader charges", "method": {"name": "r²SCAN, with Bader's analysis of the density", "program": "our DFT code", "known_error": "In our tests on over 100 crystals, our DFT code's and VASP's mean charges of an element differed by 0.01 e in the median, and by about 0.3 e at most, in perchlorates, where our DFT code's match a calculation with all the electrons."}, "notes": ["Sites are numbered by element in the order of the structure's list, and are given only where an element's atoms differ by 0.05 e or more.", "A Bader charge is not an oxidation state: in a salt it's usually smaller, and in an alloy it also counts how the atoms share the space.", "Our own script averages the atoms' charges, and gives any maximum of the density on a bond between two like atoms of a non-metal or metalloid to those atoms.", "The remaining notes are on the crystal's structure and ground state.", "The gap in r²SCAN is typically 20 to 30% too narrow, by our tests."], "caution": "The crystal's structure or ground state is in some doubt; see the notes after the results.", "values": {"mean_charges_e": {"Mg": 1.7, "Cd": 0.99, "S": -1.34}, "charges_of_unlike_sites_e": {"S1": -1.26, "S2": -1.43}, "mean_basin_volumes_Å3": {"Mg": 6.2, "Cd": 19.0, "S": 32.8}}, "structure": {"cell": {"a": 13.36, "b": 4.352, "c": 7.514, "beta": 123.77}, "sites": [["Mg", "4i", 0.1261, 0, 0.4573], ["Cd", "4i", 0.3753, 0, 0.0395], ["S", "4i", 0.1158, 0, 0.779], ["S", "4i", 0.3664, 0, 0.6948]], "relaxed_in": "r²SCAN", "starting_structure": "a calculated one from the Alexandria database"}, "ground_state": {"method": "r²SCAN", "program": "our DFT code", "energy_above_hull_meV_per_atom": 74, "magnetic_order": "none"}, "notes_on_the_results": {"notes": ["The remaining notes are on the crystal's structure and ground state.", "Another structure of this formula, one built by analogy in space group P-4m2, lies 56 meV per atom below the crystal."]}, "run_times": {"this_property": ["Our DFT code, r²SCAN single point with Bader charges (8 atoms, 225 k-points): 15 s on 4 vCPUs (AMD EPYC)."]}}